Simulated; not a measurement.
{"formula": "ScZrGe", "space_group": "I4/mmm", "property": "electric field gradients and quadrupole couplings", "method": {"name": "r²SCAN", "program": "dft", "known_error": "In our tests on 74 crystals, 83 quadrupole couplings of various elements lay typically 10% from the measured ones, and within 25% four times in five, though small ones can be far off."}, "notes": ["The gradients are for atoms at rest. Vzz is the tensor's principal value of largest size. A coupling is the size of eQVzz/h, for the isotope's tabulated quadrupole moment Q (Stone, IAEA, INDC(NDS)-0833, 2021)."], "caution": "Some of these results are doubtful; see the notes after them.", "values": {"sites": {"Sc": {"Vzz_1e21_V_per_m2": -3.66, "asymmetry": 0.37, "Vzz_axis": "along c", "isotope": "45Sc", "quadrupole_coupling_size_MHz": 19.5, "highest_NQR_line_MHz": 4.12}, "Zr": {"Vzz_1e21_V_per_m2": -6.58, "asymmetry": 0.0, "isotope": "91Zr", "quadrupole_coupling_size_MHz": 28.0, "highest_NQR_line_MHz": 8.4}, "Ge": {"Vzz_1e21_V_per_m2": -1.62, "asymmetry": 0.0, "isotope": "73Ge", "quadrupole_coupling_size_MHz": 7.69, "highest_NQR_line_MHz": 1.28}}}, "structure": {"cell": {"a": 3.982, "c": 15.112}, "sites": [["Sc", "4c", 0, 0.5, 0], ["Zr", "4e", 0, 0, 0.1809], ["Ge", "4e", 0, 0, 0.3657]], "relaxed_in": "r²SCAN", "starting_structure": "a calculated one from the Alexandria database"}, "ground_state": {"method": "r²SCAN", "program": "dft", "energy_above_hull_meV_per_atom": 85, "magnetic_order": "none"}, "notes_on_the_results": {"notes": ["At Zr and Ge, a coarser mesh of k-points may change the gradient by up to a quarter, or by 0.04 × 10²¹ V/m² where it is small."]}, "run_times": {"this_property": ["r²SCAN single point with electric field gradients (6 atoms, 3,456 k-points): 12 s on 16 vCPUs (Intel Xeon).", "r²SCAN single point with electric field gradients (6 atoms, 1,728 k-points): 22 s on 4 vCPUs (Intel Xeon).", "Together these used 4.7 vCPU-minutes."]}}